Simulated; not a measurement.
{"formula": "Gd5Lu3O12", "space_group": "I2_12_12_1", "property": "Mössbauer parameters", "of": {"nucleus": "155Gd"}, "method": {"name": "r²SCAN", "program": "dft", "known_error": "In our tests its isomer shifts missed 17 measured ones by 0.02 mm/s on average, of a range of 0.7."}, "notes": ["The parameters are for atoms at rest. Velocities are for the γ ray of 86.5 keV. The coupling is eQVzz, for the ground level's tabulated quadrupole moment Q of +1270 mb (Stone, IAEA, INDC(NDS)-0833, 2021). A site's number counts its element's sites in the structure's order.", "The isomer shift is against a source in SmPd₃, from the density at the nucleus by a straight line that is fitted to the measured shifts of 17 sites. Thirteen of those sites are in closely related silicides, and none is in an oxide. In our tests on three metals, Vzz was 0.4 to 1.6 times the measured one.", "Spin–orbit coupling is left out, which can move the gradients at and beside Gd and Lu. In our tests it moved some heavy elements' by next to nothing, and Bi's in Bi₂Se₃ by over half.", "The gradients are those of the magnetic state, whose order, uneven filling of the orbitals or slight distortion can give a site a gradient or an asymmetry that the structure's symmetry forbids.", "Where the asymmetry is near 1, the signs and Vzz's axis say little.", "The remaining notes are on the crystal's structure and ground state.", "The gap in r²SCAN is typically 20 to 30% too narrow, by our tests.", "r²SCAN can choose the wrong magnetic order, or give one to a crystal that really has none."], "caution": "The crystal's structure or ground state is in some doubt; see the notes after the results.", "values": {"sites": {"Gd1": {"isomer_shift_mm_per_s": 0.49, "quadrupole_coupling_mm_per_s": -6.65, "Vzz_1e21_V_per_m2": -15.1, "asymmetry": 0.83, "Vzz_axis": "at 47° to its shortest bond (to O)"}, "Gd2": {"isomer_shift_mm_per_s": 0.48, "quadrupole_coupling_mm_per_s": -7.58, "Vzz_1e21_V_per_m2": -17.2, "asymmetry": 0.47, "Vzz_axis": "at 46° to its shortest bond (to O)"}, "Gd3": {"isomer_shift_mm_per_s": 0.48, "quadrupole_coupling_mm_per_s": -7.08, "Vzz_1e21_V_per_m2": -16.1, "asymmetry": 0.81, "Vzz_axis": "at 47° to its shortest bond (to O)"}, "Gd4": {"isomer_shift_mm_per_s": 0.48, "quadrupole_coupling_mm_per_s": -5.98, "Vzz_1e21_V_per_m2": -13.6, "asymmetry": 0.86, "Vzz_axis": "at 47° to its shortest bond (to O)"}, "Gd5": {"isomer_shift_mm_per_s": 0.48, "quadrupole_coupling_mm_per_s": -5.74, "Vzz_1e21_V_per_m2": -13.0, "asymmetry": 0.81, "Vzz_axis": "at 48° to its shortest bond (to O)"}}, "mean_isomer_shift_mm_per_s": 0.48}, "structure": {"cell": {"a": 10.626, "b": 10.629, "c": 10.655}, "sites": [["Gd", "4a", 0.0332, 0, 0.25], ["Gd", "4b", 0.25, 0.4687, 0], ["Gd", "4b", 0.25, 0.9666, 0], ["Gd", "4c", 0, 0.25, 0.0314], ["Gd", "4c", 0, 0.25, 0.5353], ["Lu", "4a", 0.5344, 0, 0.25], ["Lu", "8d", 0.2475, 0.2498, 0.7514], ["O", "8d", 0.1081, 0.3505, 0.876], ["O", "8d", 0.1137, 0.1558, 0.3782], ["O", "8d", 0.1181, 0.1088, 0.6575], ["O", "8d", 0.1226, 0.3877, 0.1541], ["O", "8d", 0.1534, 0.379, 0.6152], ["O", "8d", 0.155, 0.1223, 0.1116]], "relaxed_in": "r²SCAN", "starting_structure": "a guess, made by putting other elements into another crystal's structure, and relaxing or resizing it with learned potentials"}, "ground_state": {"method": "r²SCAN", "program": "dft", "energy_above_hull_meV_per_atom": 9, "magnetic_order": "ferrimagnetic", "kind_of_order_is_decided_in_this_method": false}, "notes_on_the_results": {"notes": ["No hyperfine field is given, since in our tests at Eu and Gd its contact part was 3 to 8 times the whole measured field.", "The remaining notes are on the crystal's structure and ground state.", "The magnetic order is undecided, since the lowest states are too close to rank with confidence."]}, "run_times": {"this_property": ["r²SCAN single point with electric field gradients (40 atoms, 72 k-points, spin-polarised): 3.3 min on 16 vCPUs (AMD EPYC)."]}}